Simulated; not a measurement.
{"defect": "a dangling bond on O, backed by two Hf", "passivant": "F in place of the O", "place": "1.4 Å into the amorphous HfO₂ from interface 2, monolayer MoS₂ over amorphous HfO₂", "stack": "amorphous HfO₂ on monolayer MoS₂", "series": ["one dangling bond's passivants (at H198, a dangling bond on O, backed by two Hf) in a stack of amorphous HfO₂ on monolayer MoS₂, by the passivant", "F in place of the O on the dangling bonds in a stack of amorphous HfO₂ on monolayer MoS₂", "F in place of the X (X is the site's own atom), at the dangling bond that H198 leaves in a stack of amorphous HfO₂ on monolayer MoS₂, and in stacks of the same bonding, by the sheet's metal"], "model": "The clean cell has 198 atoms and is 12.7 × 11.0 Å in the plane. It repeats 6 Å of monolayer MoS₂ and 13 Å of amorphous HfO₂, with no vacuum. The periodic stack alternates unstrained monolayer MoS₂ with amorphous HfO₂, whose outermost O atoms are 11 Å apart, across van der Waals gaps. One S atom has a weak bond of 2.9 Å to an exposed Hf. The oxide's faces have 2.9 hydroxyl groups per nm². The oxide was melted and quenched alone, between flat walls, on the learned potential NEP89, and then annealed on the learned potential PET-MAD, while a restraint kept the film from polarising along the normal. This one was chosen from 8 that r²SCAN+rVV10 relaxed, by their energies, gaps, built-in fields and odd coordinations. r²SCAN+rVV10 aged it by keeping whichever of 252 local disturbances lowered it without ordering the glass further, and relaxed its atoms and its period. It is one model of many possible local structures.", "method": "Plane-wave PAW DFT in our DFT code, with waves that fade out about a cutoff of 510 eV and end at 561, the one k-point (¼, ¼, ¼) and 0.01 eV of Gaussian smearing. The meta-GGA r²SCAN and the screened hybrid HSE06 each relaxed all the atoms, at a fixed lattice. In this stack r²SCAN has rVV10 and HSE06 has D3(BJ), and the others have no dispersion. In the model that corrects for periodic images, the sheet has its bulk crystal's permittivities over one layer's spacing, and a further 0.6 Å of vacuum, with smoothed edges, parts it from the insulator on each side. That width was fitted to the far atoms' potentials in 58 charged states of such stacks with glasses, and in five with h-BN. The learned potential PET-MAD, which knows no charge, relaxed 9 starts of the bare defect and 11 with the passivant, and proposed their forms. Rough neutral single points, and then the relaxed states' orbitals, suggested which charges could be stable with the Fermi level between about -0.9 and 3.7 eV on HSE06's scale below. No charge past ±4 was tried, nor past ±2 in a cell that differs from the clean one only by an O atom or an added H. r²SCAN relaxed the likeliest forms, and any that were built by rule, with the charge +1, 0 or −1 when bare and 0 with the passivant. HSE06 relaxed the lowest of them, and further starts. Each charge's lowest state was then solved again with a free spin and a search for lower electronic states. A charge counts only if it stays at the defect, and its periodic images are removed by this study's own solution of Komsa and Pasquarello's model for layered dielectrics. The single points are only of the charges that HSE06 holds. So small a cell can't show a shallow level. A layer's band edges are calculated apart, in the same functional on a k-mesh, and lined up by the potential at its inner atoms. They are the bulk material's, and lack a thin layer's confinement, though a monolayer's are those of the lone sheet. A crystal's have r²SCAN's shift from spin–orbit coupling, which nothing else has, and a glass's lie in the tails of its bands. No energy has vibrations or temperature.", "known_errors": "Against 10 measured activation energies of H₂'s reaction with dangling bonds and of the H's loss, with zero-point terms, HSE06 was 0.35 eV off on average (16% of their size). That missed our marks, but beat predicting no change between like cases. The others' mean misses were: HISS 0.36 eV (17%), r²SCAN 0.39 eV (18%). At the Si and Ge of a channel, its barriers counted from H₂ in the gas were on average 0.33 eV too low (21%), and its energies to free an H atom 0.48 eV too high (18%). Some of the measured barriers count from H₂ dissolved in the oxide, which could move that first error by 0.1 eV (6%) either way. Those are all in Si, SiGe, SiC or SiO₂, and no other material's, passivant's or step's energy was checked. r²SCAN's anharmonic X–H stretches were on average 2.6% from 12 measured ones, some of them on free surfaces. That failed our check, as it did no better between like cases than predicting no change. Against 10 measured levels of dangling bonds at Si and SiC under SiO₂, HSE06 was 0.58 eV off on average (28% of the gap). That failed our check, as it did no better between like cases than predicting no change. On Si its +1/0 levels were on average 0.31 eV too low (28%), and its 0/−1 levels 0.13 eV too high (12%). On SiC those of a C adatom over a second-layer C, which may not be the measured centre, were 2.01 eV too high (62%). Against 46 measured levels of main-group defects in bulk crystals, placed in the middle of such stacks' channels, HSE06 gave a value for 43, and was 0.13 eV off on average (7% of the gap). That missed our marks, but beat predicting no change between like cases. Against 24 measured levels of transition metals placed likewise, HSE06 was 0.18 eV off on average (13% of the gap). That passed our check. Against 9 measured levels in insulators, which are less surely assigned, HSE06 gave a value for 7, and was 0.54 eV off on average (8% of the insulator's calculated gap), mostly too low. That missed our marks, but beat predicting no change between like cases. Against 36 measured valence offsets at insulators, HSE06 was 0.73 eV off on average (36% of their size), mostly too low. That missed our marks, but beat predicting no change between like cases. HSE06's isotropic hyperfine couplings were a median of 22% from 9 measured ones. That missed our marks, but beat predicting no change between like cases. A 4×4 k-mesh moved r²SCAN's formation energies of seven defects by up to 0.03 eV (about 1%) in a stack on Si that is 12 Å wide, and a Si vacancy's by 0.18 eV (about 5%) in one of 11 Å. The search for forms had one round unless the method says two, and it can miss a lower one, above all in a glass. After one round, a harder search put some charge over 0.1 eV lower in r²SCAN in 18 of 70 random defects, by 0.55 eV on average (19% of those formation energies) and up to 1.3. After two, a third round did so in 8 of 50 others, by 0.47 eV on average (23% of those formation energies) and up to 1.0. A state with fewer than two unpaired electrons had our DFT code's light search for lower electronic states, and its standard one lowered none of 180 such states. In 139 defects, VASP's r²SCAN levels on the same structures differed by 0.02 eV on average (0.8% of the first layer's HSE06 gap). In 73 cases drawn at random, a wider search from another seed found a passivated form over 0.1 eV lower in r²SCAN for 21, by up to 3.44 eV (74% of its binding energy). In 69 cases, VASP's r²SCAN binding energy on the same structures differed by 0.03 eV on average (0.5%).", "notes": ["Bare: The defect may have further levels in its own layer's wider gap, since a charge whose orbital lies in the bands of monolayer MoS₂ can't be kept on it here.", "With the passivant: No other charge was run, as no form had an orbital at the defect that could take one in that range. This cell can't show a shallow level.", "With the passivant: The defect may have further levels in its own layer's wider gap, since a charge whose orbital lies in the bands of monolayer MoS₂ can't be kept on it here."], "conventions": "Edges, levels and orbitals count from each functional's own valence edge of monolayer MoS₂, where that layer comes nearest to the bare defect. A built-in field makes that edge vary with depth, which moves any energy that changes the charge. A binding energy is what it takes to remove the passivant, and a reaction energy is negative where passivation gives energy off. An energy at an edge or at mid-gap has the Fermi level there in monolayer MoS₂, and each defect in its lowest held charge. Atoms keep their numbers in the clean stack, added ones follow those, and z runs across the layers. Each near atom is at its periodic image nearest the defect, so a bond may cross the cell's edge. An IAO charge is an atom's charge in our DFT code's intrinsic atomic orbitals.", "band_edges_eV": {"HSE06": {"monolayer MoS₂": {"valence": 0.0, "conduction": 2.12}, "amorphous HfO₂": {"valence": -0.9, "conduction": 4.65}}, "HISS": {"monolayer MoS₂": {"valence": 0.0, "conduction": 2.14}, "amorphous HfO₂": {"valence": -1.32, "conduction": 5.03}}, "TASK": {"monolayer MoS₂": {"valence": 0.0, "conduction": 1.76}, "amorphous HfO₂": {"valence": -0.41, "conduction": 4.91}}, "r²SCAN": {"monolayer MoS₂": {"valence": 0.0, "conduction": 1.73}, "amorphous HfO₂": {"valence": -0.49, "conduction": 3.92}}}, "reaction_energy_at_mid-gap_eV": {"exchanging atoms with F₂ molecules and O₂ molecules": {"HSE06": -2.88, "HISS": -3.18, "r²SCAN": -2.69}}, "effect on the gap of monolayer MoS₂": {"bare, it has a deep level in the gap; with the passivant, it is neutral across the gap": ["HSE06", "HISS", "r²SCAN"]}, "lowest_held_charges_as_the_Fermi_level_rises_through_that_gap": {"bare": {"HSE06": ["+1", "0", "−1"], "HISS": ["+1", "0", "−1"], "TASK": ["0", "−1"], "r²SCAN": ["0", "−1"]}, "passivated": {"HSE06": ["0"], "HISS": ["0"], "r²SCAN": ["0"]}}, "charge_transition_levels_eV": {"bare": {"+1/0": {"HSE06": 0.31, "HISS": 0.33, "TASK": -0.37, "r²SCAN": -0.27}, "0/−1": {"HSE06": 0.36, "HISS": 0.52, "TASK": 0.03, "r²SCAN": 0.06}}, "passivated": "No deep level was found."}, "agreement_of_the_functionals": {"all_give_the_reaction_with_the_elements_one_sign": true, "all_give_one_effect_on_the_gap": true}, "bare_at_mid-gap_in_HSE06": [{"charge": "−1", "net_spin_moment_mu_B": 0, "atoms": [{"atom": "O97", "bonds_angstrom": {"Hf81": 1.97, "Hf78": 1.99}, "bond_angles_degrees": [116.7], "iao_charge": -0.78, "iao_charge_in_the_clean_stack": -0.79}], "largest_move_of_a_host_atom_angstrom": {"within 5 Å": 0.26, "beyond": 0.15}, "localised_orbitals": [{"eV": -0.5, "spin": "both", "filling": 1.0, "share_on_the_near_atoms": 0.57, "largest_shares": {"O97": 0.24, "O156": 0.21, "O114": 0.09, "O147": 0.04}}], "included_correction_for_periodic_images_eV": 0.06}], "passivated_in_HSE06": [{"charge": "0", "net_spin_moment_mu_B": 0, "atoms": [{"atom": "F199", "bonds_angstrom": {"Hf81": 2.058, "Hf78": 2.302}, "bond_angles_degrees": [113.5], "iao_charge": -0.53}], "new_bonds_angstrom": {"Hf78–F199": 2.3, "Hf81–F199": 2.06}, "largest_move_of_a_host_atom_angstrom": {"within 5 Å": 0.03, "beyond": 0.03}, "included_correction_for_periodic_images_eV": 0.0, "near_atoms_angstrom": {"F199": [0.0, 0.0, 0.0], "Hf81": [0.97, 1.44, -1.1], "Hf78": [-2.03, -0.61, -0.89], "O96": [-1.36, 1.26, -1.72], "O156": [-1.42, -2.23, -0.08], "O189": [-0.21, 2.83, 0.06], "H196": [-0.3, 2.75, 1.01], "O163": [0.79, 0.5, -3.07], "O111": [-1.39, -1.14, -2.69], "O165": [2.64, -1.6, -1.08], "S34": [-0.02, -1.57, 2.93], "O147": [2.78, 0.86, -1.79], "S44": [1.56, 1.17, 2.91], "S37": [-1.62, 1.19, 2.92], "O101": [-3.55, 0.41, 0.31], "O136": [2.42, 2.78, -0.28], "H195": [-3.39, 1.19, 0.85]}}], "run_times": ["r²SCAN relaxation in our DFT code (198 atoms): 98 s on 16 vCPUs (AMD EPYC).", "search of the defect's forms with the learned potential PET-MAD, 2 runs (197 atoms): 87 to 131 s each on 16 vCPUs (AMD EPYC, Intel Xeon).", "r²SCAN single point with a search for lower states in our DFT code (198 atoms): 454 s on 16 vCPUs (AMD EPYC).", "r²SCAN rough single points on the proposed forms in our DFT code, 2 runs (197 atoms): 71 to 148 s each on 16 vCPUs (AMD EPYC).", "r²SCAN relaxation in our DFT code, 6 runs (197 atoms): 14 to 58 s each on one H100.", "r²SCAN single point with a search for lower states in our DFT code, 4 runs (197 atoms): 19 to 26 s each on one H100.", "HSE06 relaxation in our DFT code (198 atoms): 648 s on 16 vCPUs (AMD EPYC).", "HSE06 single point with a search for lower states in our DFT code (198 atoms): 58 s on one H200.", "HSE06 relaxation in our DFT code, 4 runs (197 atoms): 21 to 43 s each on one H100.", "HSE06 single point with a search for lower states in our DFT code, 4 runs (197 atoms): 57 to 68 s each on one H100.", "HISS single point with a search for lower states in our DFT code, 5 runs (197 to 198 atoms): 80 to 92 s each on one H100.", "TASK single point with a search for lower states in our DFT code, 3 runs (197 atoms): 17 to 30 s each on one H100.", "TASK single point with a search for lower states in our DFT code (198 atoms): 451 s on 16 vCPUs (AMD EPYC)."]}